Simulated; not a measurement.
{"formula": "KLiZrTe3", "space_group": "P2_1/m", "property": "effective masses", "method": {"name": "r²SCAN+rVV10 without spin–orbit coupling or phonons, as the bare bands' conductivity masses, averaged over each edge's carriers at 300 K", "program": "The DFT code and BoltzTraP2 26.3.1", "known_error": "In our tests against HSE06 with spin–orbit coupling, r²SCAN's mean masses were 8% off for the electrons of 12 semiconductors and 13% off for the holes of nine, which were mostly too light."}, "notes": ["A carrier's mass is the harmonic mean over directions.", "The distance to the next band is the least at one k-point, among the states within 0.1 eV of the edge.", "Spin–orbit coupling on its heavy atoms can change the masses markedly.", "Values are capped at 50 mₑ. A heavier mass is only rough, and the interpolation's noise can make it far too light.", "Coordinates of k are in the reciprocal axes of the conventional cell.", "The remaining notes are on the crystal's structure and ground state.", "Without spin–orbit coupling, a narrow gap in r²SCAN+rVV10 of a compound of Sb, Te, Hg or Tl can be too wide as well as too narrow.", "With spin–orbit coupling a gap in r²SCAN+rVV10 is usually too narrow, so it needn't be nearer the real one than the gap without."], "caution": "Some of these results are doubtful; see the notes after them.", "values": {"electron_mass_mₑ": 0.75, "electron_masses_by_direction_mₑ": {"along b": 0.29, "along a": 1.7, "normal to the ab plane": "over 50"}, "electron_density_of_states_mass_mₑ": 2.0, "effective_density_of_conduction_states_at_300_K_per_cm3": 7.2e+19, "conduction_bottom_at": "Γ", "distance_to_the_next_conduction_band_eV": 0.2, "hole_mass_mₑ": 0.55, "hole_masses_by_direction_mₑ": {"along [101]": 0.31, "along b": 0.45, "at 5° from [10−1]": 13}, "hole_density_of_states_mass_mₑ": 2.7, "effective_density_of_valence_states_at_300_K_per_cm3": 1.1e+20, "valence_top_at": "Γ", "distance_to_the_next_valence_band_eV": 0.0}, "structure": {"cell": {"a": 9.189, "b": 4.243, "c": 10.136, "beta": 107.98}, "sites": [["K", "2e", 0.2171, 0.25, 0.2621], ["Li", "2e", 0.0777, 0.25, 0.6004], ["Zr", "2e", 0.6824, 0.25, 0.1597], ["Te", "2e", 0.114, 0.25, 0.8761], ["Te", "2e", 0.5442, 0.25, 0.8508], ["Te", "2e", 0.7644, 0.25, 0.4523]], "relaxed_in": "r²SCAN+rVV10", "starting_structure": "a calculated one from the Alexandria database"}, "ground_state": {"method": "r²SCAN+rVV10", "program": "dft", "energy_above_hull_meV_per_atom": 1, "magnetic_order": "none"}, "notes_on_the_results": {"notes": ["Electrons, whose edge lies at Γ: 0.29 mₑ along b, 1.72 along a and 99 normal to the ab plane, with a harmonic mean of 0.75. Their density-of-states mass, with all bands and valleys, is 2.01 mₑ. At the edge's own wavevector, the next band lies 0.21 eV higher. Among the states within 0.1 eV of the edge, that vertical distance falls to about 0.20 eV.", "With spin–orbit coupling the conduction bottom is at a point near k = (0.04, 0, 0.21), so the electrons' masses may differ from these."]}, "run_times": {"this_property": ["r²SCAN+rVV10 single point with band energies, 6 runs (12 atoms, 60 k-points): from 14 s (bands at 259 k-points) to 52 s (bands at 320 k-points) on 16 vCPUs (Intel Xeon), summing to 2.6 min.", "r²SCAN+rVV10 single point with band energies (12 atoms, 60 k-points, bands at 2 k-points): 16 s on 4 vCPUs (Intel Xeon).", "BoltzTraP2, band interpolation and Boltzmann transport (12 atoms, 5 bands, 713 irreducible k-points): 24 s on 4 vCPUs (AMD EPYC).", "Together these used 44 vCPU-minutes."]}}